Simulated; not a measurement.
{"material": "amorphous SiO₂/largely crystalline HfO₂ with an oxide layer of 75% Ca and 25% In", "family": "dipole layers between amorphous silica and largely crystalline hafnia", "design": {"dopant": "In", "codopant": "Ca", "share": 75}, "added_cations_1e14_per_cm2": {"Ca": 5.44, "In": 1.81}, "method": "Learned potentials made this structure. NEP89 quenched the two films, and PET-MAD relaxed them, and then, with every mass set to 25 u, melted the middle of the stack at 5000 K, held it at 3200 K for 4.5 ps, cooled it to 1400 K in 9 ps and then to 100 K, and relaxed it. r²SCAN at 500 eV (PAW, Γ point, dipole correction) then relaxed it for up to 12 steps, towards 0.12 eV/Å. Atoms tagged 0 stayed where the potentials put them, and those tagged 2 moved as one body. The undoped stacks' and crystalline oxides' values were calculated beforehand in the DFT code, with the same PAW files. A threshold shift is the vacuum step of a blank, which is the same stack with a layer of HfO₂, less this stack's.", "check_against_measurements": "This method missed its check: for six elements, differences between mean shifts were 0.32 V off, where 0.25 was allowed and predicting no change gives 0.44. That supports a large change's direction, and not its size. The other quantities are unchecked. No measured shift was compared for Ca. No measured shift was compared for In.", "limits": "There is no silicon channel, gate metal or fixed charge, and the layer was put at the interface by hand. The potentials have no explicit long-range electrostatics. PET-MAD's energies favour large dipoles more than r²SCAN's do, so it probably exaggerates differences between layers. The slab's free faces can set its gap. The melt's height is fixed by an assumed volume for each oxide, which the added thickness mostly repeats.", "note": "This is one small glass. Its step scatters from glass to glass by 0.6 to 1.2 V, depending on the layer, so only the mean of many is a prediction. A state's shares are as the DFT code divides it among the atoms, and another division would give other shares.", "zero_of_the_shifts": "The blank only adds HfO₂ to HfO₂, which should shift nothing, yet its vacuum step lies 0.26 ± 0.05 V from that of the stack with no layer, for an unknown cause. So the zero of these shifts is unsure by about that much, and those from the blank were mostly more negative than the measured ones.", "threshold_shift_of_all_cells_V": {"mean": -0.703, "standard_error": 0.071, "cells": 127, "mean_from_the_stack_with_no_layer": -0.442}, "r2SCAN": {"vacuum_step_hafnia_less_silica_eV": -0.762, "slab_gap_eV": 3.932, "highest_filled_state_shares": {"Si": 0.0, "O": 0.95, "Hf": 0.04, "Ca": 0.0, "In": 0.0}, "lowest_empty_state_shares": {"Si": 0.04, "O": 0.57, "Hf": 0.1, "Ca": 0.04, "In": 0.24}, "threshold_shift_V": -1.017, "largest_force_left_eV_per_angstrom": 0.225, "dopants": {"Ca": {"effective_coordination_number": 5.23, "oxygen_bond_angstrom": 2.396, "share_of_its_oxygens_on_Si": 0.62, "share_of_its_oxygens_on_Hf": 0.59}, "In": {"effective_coordination_number": 5.11, "oxygen_bond_angstrom": 2.151, "share_of_its_oxygens_on_Si": 0.55, "share_of_its_oxygens_on_Hf": 0.82}}, "Si_O_Si_bridges": 36, "oxygens_on_one_Si": 24, "O_O_bonds": 0}, "structure_from_the_learned_potentials": {"cell_angstrom": [10.5, 10.5, 29.0], "elements": "Si O O Si O O O O O O O O O O Si O O O O Si O Si O Si O O O Si O O Si O Si Si O O O O O Si O O Si Si Si Si Si O O O O O O Si Si O O O Si Si Si Si O O O O O O Si Si O O O O O Hf O O Hf Hf O O O Hf Hf O Hf O Hf O O Hf O O O O O O O O O O Hf Hf O Hf O Hf Hf Hf O O Hf O O O O O O O O Hf O O O O O O Hf O O Hf O Hf Hf O Hf O Hf Hf Hf O O O O Ca O O Ca O Ca O O O O In Ca In O Ca Ca", "tags": "01100000110010110111111101010010011001101110101111100110110000110000011012222112121222122211122222122121112111112111221112112121122211112221212211111111111111111", "positions_angstrom": [[5.218, 5.362, 8.198], [9.794, 5.912, 10.323], [8.442, 3.633, 9.717], [4.324, 3.213, 6.31], [1.137, 1.319, 6.125], [6.629, 0.207, 6.328], [0.399, 10.289, 8.28], [4.559, 6.758, 7.639], [2.006, 4.408, 14.798], [0.393, 1.58, 18.41], [2.836, 3.386, 5.668], [2.194, 7.564, 6.855], [1.003, 8.292, 10.04], [7.838, 1.337, 8.445], [1.424, 3.668, 13.438], [7.218, 2.09, 14.155], [4.456, 1.588, 6.438], [9.179, 2.656, 16.029], [3.149, 6.062, 11.341], [4.532, 9.34, 12.468], [5.26, 5.369, 9.798], [4.131, 10.063, 9.6], [4.9, 9.387, 10.888], [4.922, 7.404, 14.681], [0.028, 6.51, 5.707], [5.378, 0.057, 13.159], [10.154, 7.907, 7.86], [9.34, 10.248, 11.374], [5.563, 3.87, 5.433], [4.366, 4.037, 7.732], [1.965, 4.057, 9.131], [4.326, 9.26, 6.487], [7.028, 4.199, 6.135], [9.655, 4.673, 9.322], [8.14, 9.897, 12.336], [3.38, 8.829, 8.851], [7.637, 2.713, 6.344], [0.349, 10.142, 12.118], [3.178, 3.693, 10.176], [1.472, 2.885, 6.404], [2.918, 9.657, 12.65], [0.081, 2.745, 13.806], [1.411, 9.155, 13.011], [0.607, 7.782, 6.537], [7.677, 3.106, 15.342], [0.201, 0.11, 6.658], [10.151, 1.745, 15.003], [5.008, 4.148, 12.058], [1.227, 8.914, 14.594], [3.229, 0.743, 10.198], [1.19, 7.588, 12.571], [1.792, 2.91, 7.996], [9.182, 0.542, 6.347], [4.145, 4.89, 10.927], [8.01, 2.038, 9.912], [9.522, 5.233, 7.756], [4.943, 7.91, 13.124], [6.792, 2.078, 10.938], [10.381, 8.952, 9.092], [7.81, 1.194, 6.843], [5.103, 0.162, 6.88], [3.623, 8.076, 7.426], [1.864, 5.633, 8.962], [9.313, 1.286, 10.74], [5.194, 0.178, 8.487], [0.514, 9.245, 5.823], [6.644, 5.122, 7.43], [0.252, 3.848, 5.931], [9.777, 5.136, 6.169], [1.536, 1.006, 17.339], [0.468, 3.703, 9.816], [8.309, 4.967, 5.448], [5.167, 2.21, 19.195], [5.193, 8.618, 21.742], [5.194, 5.899, 21.558], [1.696, 7.153, 23.139], [1.696, 5.9, 21.558], [1.722, 9.88, 17.551], [9.978, 3.502, 18.15], [5.191, 1.898, 23.131], [6.931, 7.295, 19.766], [3.441, 0.605, 23.496], [8.151, 7.382, 17.431], [6.942, 9.736, 22.028], [10.444, 4.491, 22.045], [1.69, 3.373, 21.749], [1.349, 6.418, 14.319], [6.94, 3.045, 23.565], [8.69, 1.898, 23.133], [8.693, 3.376, 21.752], [7.105, 4.733, 19.938], [6.492, 3.505, 18.484], [0.948, 1.274, 15.848], [6.942, 8.3, 23.561], [1.686, 0.649, 21.544], [8.697, 5.904, 21.564], [8.69, 0.651, 21.544], [1.695, 8.62, 21.741], [10.379, 4.487, 19.87], [10.441, 3.044, 23.567], [5.191, 0.647, 21.543], [0.082, 7.129, 19.546], [3.443, 4.488, 22.038], [1.604, 8.665, 19.338], [5.136, 5.041, 18.094], [5.096, 6.516, 19.468], [3.445, 8.301, 23.56], [1.65, 5.687, 19.308], [6.748, 8.928, 17.074], [7.307, 0.054, 13.958], [6.579, 3.194, 16.493], [1.79, 7.319, 17.7], [5.194, 7.152, 23.14], [9.323, 0.449, 14.586], [3.157, 4.452, 19.924], [3.332, 9.996, 19.83], [6.94, 0.603, 23.5], [3.446, 5.856, 23.512], [5.823, 0.134, 17.452], [7.019, 10.13, 19.89], [3.111, 7.19, 19.783], [3.444, 9.736, 22.024], [8.334, 2.338, 18.84], [10.131, 6.653, 15.198], [6.944, 5.857, 23.518], [4.951, 8.773, 15.623], [8.694, 8.622, 21.75], [10.488, 9.818, 19.905], [1.221, 6.479, 10.788], [5.194, 3.372, 21.746], [10.451, 5.857, 23.521], [1.69, 1.898, 23.132], [5.048, 8.108, 18.14], [8.844, 0.414, 19.278], [5.199, 0.245, 19.281], [8.568, 4.881, 17.729], [10.445, 9.738, 22.026], [10.438, 0.603, 23.501], [8.696, 7.155, 23.146], [8.557, 6.319, 19.36], [6.943, 4.49, 22.043], [8.555, 9.993, 17.604], [3.441, 3.046, 23.561], [10.448, 8.301, 23.56], [7.98, 4.471, 14.527], [3.298, 3.961, 16.721], [1.279, 4.388, 17.726], [3.359, 6.863, 15.056], [1.304, 1.609, 10.84], [0.917, 5.087, 12.718], [4.493, 1.946, 11.741], [2.337, 2.67, 12.588], [6.115, 6.447, 15.114], [2.87, 1.844, 17.582], [7.537, 9.069, 15.219], [8.127, 6.093, 15.803], [9.898, 8.963, 15.974], [3.332, 8.326, 16.811], [9.154, 9.315, 10.063], [7.179, 3.903, 12.347], [2.588, 2.195, 19.822]]}, "structure_after_r2SCAN": {"cell_angstrom": [10.5, 10.5, 29.0], "elements": "Si O O Si O O O O O O O O O O Si O O O O Si O Si O Si O O O Si O O Si O Si Si O O O O O Si O O Si Si Si Si Si O O O O O O Si Si O O O Si Si Si Si O O O O O O Si Si O O O O O Hf O O Hf Hf O O O Hf Hf O Hf O Hf O O Hf O O O O O O O O O O Hf Hf O Hf O Hf Hf Hf O O Hf O O O O O O O O Hf O O O O O O Hf O O Hf O Hf Hf O Hf O Hf Hf Hf O O O O Ca O O Ca O Ca O O O O In Ca In O Ca Ca", "tags": "01100000110010110111111101010010011001101110101111100110110000110000011012222112121222122211122222122121112111112111221112112121122211112221212211111111111111111", "positions_angstrom": [[5.218, 5.362, 8.198], [9.699, 5.97, 10.273], [8.328, 3.701, 9.701], [4.324, 3.213, 6.31], [1.137, 1.319, 6.125], [6.629, 0.207, 6.328], [0.399, 10.289, 8.28], [4.559, 6.758, 7.639], [1.468, 4.499, 14.618], [-0.296, 2.328, 18.122], [2.836, 3.386, 5.668], [2.194, 7.564, 6.855], [1.015, 8.403, 10.062], [7.838, 1.337, 8.445], [0.995, 3.785, 13.204], [6.738, 2.463, 13.83], [4.456, 1.588, 6.438], [8.527, 3.239, 15.666], [3.056, 6.215, 11.224], [4.252, 9.455, 12.406], [5.244, 5.375, 9.808], [4.084, 10.107, 9.57], [4.768, 9.412, 10.874], [4.288, 7.74, 14.662], [0.028, 6.51, 5.707], [5.033, 0.252, 13.012], [10.154, 7.907, 7.86], [9.116, 10.289, 11.311], [5.563, 3.87, 5.433], [4.366, 4.037, 7.732], [1.851, 4.084, 9.121], [4.326, 9.26, 6.487], [7.028, 4.199, 6.135], [9.583, 4.702, 9.313], [7.883, 9.997, 12.248], [3.38, 8.829, 8.851], [7.637, 2.713, 6.344], [0.093, 10.238, 12.086], [3.084, 3.792, 10.155], [1.472, 2.885, 6.404], [2.638, 9.798, 12.525], [-0.515, 3.096, 13.425], [1.161, 9.314, 12.98], [0.607, 7.782, 6.537], [6.99, 3.603, 14.954], [0.201, 0.11, 6.658], [9.548, 2.26, 14.747], [4.8, 4.273, 12.074], [0.928, 9.301, 14.579], [3.162, 0.804, 10.109], [0.954, 7.734, 12.583], [1.792, 2.91, 7.996], [9.182, 0.542, 6.347], [4.023, 4.998, 10.892], [7.88, 2.098, 9.876], [9.522, 5.233, 7.756], [4.559, 8.001, 13.068], [6.598, 2.19, 10.812], [10.381, 8.952, 9.092], [7.81, 1.194, 6.843], [5.103, 0.162, 6.88], [3.623, 8.076, 7.426], [1.706, 5.653, 8.935], [9.135, 1.33, 10.699], [5.194, 0.178, 8.487], [0.514, 9.245, 5.823], [6.644, 5.122, 7.43], [0.252, 3.848, 5.931], [9.777, 5.136, 6.169], [0.804, 1.637, 17.105], [0.358, 3.685, 9.774], [8.309, 4.967, 5.448], [4.487, 2.946, 18.696], [4.214, 9.424, 21.359], [4.215, 6.706, 21.174], [0.717, 7.96, 22.756], [0.716, 6.706, 21.174], [0.76, 10.516, 17.225], [9.187, 4.129, 17.772], [4.212, 2.704, 22.748], [6.033, 8.073, 18.83], [2.462, 1.412, 23.112], [7.792, 7.938, 17.026], [5.963, 10.542, 21.644], [9.464, 5.297, 21.662], [0.711, 4.18, 21.366], [0.878, 6.476, 14.219], [5.961, 3.852, 23.182], [7.711, 2.705, 22.75], [7.714, 4.183, 21.369], [6.136, 5.577, 19.537], [5.787, 4.254, 18.037], [0.401, 2.057, 15.601], [5.963, 9.106, 23.178], [0.707, 1.456, 21.161], [7.718, 6.711, 21.18], [7.711, 1.458, 21.161], [0.716, 9.427, 21.358], [9.435, 5.24, 19.449], [9.462, 3.851, 23.183], [4.212, 1.454, 21.16], [-0.831, 7.849, 19.239], [2.464, 5.294, 21.654], [0.701, 9.376, 19.029], [4.274, 5.633, 17.664], [4.153, 7.115, 19.005], [2.465, 9.108, 23.177], [0.729, 6.425, 18.894], [5.898, 9.227, 16.878], [6.949, 0.378, 13.745], [5.866, 3.711, 16.072], [0.788, 8.007, 17.342], [4.215, 7.958, 22.757], [8.857, 0.845, 14.514], [2.259, 5.193, 19.529], [2.375, 10.711, 19.48], [5.961, 1.41, 23.117], [2.467, 6.663, 23.129], [4.947, 0.492, 17.078], [5.992, 10.885, 19.548], [2.164, 7.862, 19.413], [2.465, 10.543, 21.64], [7.548, 2.998, 18.456], [9.596, 6.913, 14.837], [5.965, 6.663, 23.134], [4.095, 9.246, 15.259], [7.715, 9.429, 21.366], [9.546, 10.562, 19.544], [1.125, 6.566, 10.763], [4.214, 4.179, 21.363], [9.472, 6.664, 23.138], [0.711, 2.704, 22.749], [3.932, 8.607, 17.684], [7.829, 1.048, 18.948], [4.218, 1.006, 18.769], [7.691, 5.444, 17.356], [9.466, 10.545, 21.642], [9.459, 1.41, 23.118], [7.717, 7.962, 22.763], [7.751, 7.004, 18.905], [5.964, 5.297, 21.66], [7.614, 10.499, 17.367], [2.462, 3.852, 23.178], [9.469, 9.108, 23.176], [7.267, 4.979, 14.134], [2.67, 4.394, 16.612], [0.474, 5.038, 17.344], [2.793, 7.018, 14.947], [1.138, 1.52, 10.685], [0.689, 5.251, 12.478], [4.289, 2.097, 11.726], [1.92, 2.731, 12.455], [5.547, 7.134, 15.46], [2.237, 2.256, 17.468], [6.888, 9.464, 15.024], [7.582, 6.591, 15.441], [9.276, 9.351, 15.975], [2.311, 8.989, 16.298], [9.101, 9.314, 10.012], [7.0, 4.201, 11.934], [1.619, 2.92, 19.573]]}, "run_times": ["melt and quench of 2 cells with the learned potential PET-MAD, 64 runs (161 atoms): 2,178 to 7,550 s each on 4 vCPUs (AMD EPYC, Intel Xeon).", "r²SCAN relaxation, 127 runs (161 atoms): 115 to 838 s each on 16 vCPUs (AMD EPYC, Intel Xeon).", "HSE06 single point, 4 runs (161 atoms): 594 to 730 s each on 16 vCPUs (AMD EPYC)."]}